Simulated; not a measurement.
{"formula": "Rh2IrPt", "space_group": "P4/mmm", "property": "Bader charges", "method": {"name": "r²SCAN, with Bader's analysis of the density", "program": "our DFT code", "known_error": "In our tests on over 100 crystals, our DFT code's and VASP's mean charges of an element differed by 0.01 e in the median, and by about 0.3 e at most, in perchlorates, where our DFT code's match a calculation with all the electrons."}, "notes": ["A Bader charge is not an oxidation state: in a salt it's usually smaller, and in an alloy it also counts how the atoms share the space.", "Our own script averages the atoms' charges, and gives any maximum of the density on a bond between two like atoms of a non-metal or metalloid to those atoms.", "Electrons between the atoms, as in an electride, count as an atom's unless the density has a maximum there.", "The values leave out spin–orbit coupling."], "structure": {"cell": {"a": 2.713, "c": 7.73}, "sites": [["Rh", "2g", 0, 0, 0.2405], ["Ir", "1c", 0.5, 0.5, 0], ["Pt", "1d", 0.5, 0.5, 0.5]], "relaxed_in": "r²SCAN", "starting_structure": "a calculated one from the Alexandria database"}, "values": {"mean_charges_e": {"Rh": 0.14, "Ir": -0.05, "Pt": -0.24}, "mean_basin_volumes_Å3": {"Rh": 13.2, "Ir": 14.6, "Pt": 15.9}}, "ground_state": {"method": "r²SCAN", "program": "our DFT code", "energy_above_hull_meV_per_atom": 0, "magnetic_order": "none"}, "run_times": {"this_property": ["Our DFT code, r²SCAN single point with Bader charges (4 atoms, 3,468 k-points): 17 s on 4 vCPUs (AMD EPYC)."]}}